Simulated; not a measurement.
{"formula": "HfZrAl2", "space_group": "P4/mmm", "property": "Bader charges", "method": {"name": "r²SCAN, with Bader's analysis of the density", "program": "our DFT code", "known_error": "In our tests on over 100 crystals, our DFT code's and VASP's mean charges of an element differed by 0.01 e in the median, and by about 0.3 e at most, in perchlorates, where our DFT code's match a calculation with all the electrons."}, "notes": ["A Bader charge is not an oxidation state: in a salt it's usually smaller, and in an alloy it also counts how the atoms share the space.", "Our own script averages the atoms' charges, and gives any maximum of the density on a bond between two like atoms of a non-metal or metalloid to those atoms.", "Electrons between the atoms, as in an electride, count as an atom's unless the density has a maximum there.", "The values leave out spin–orbit coupling."], "structure": {"cell": {"a": 3.011, "c": 8.343}, "sites": [["Hf", "1a", 0, 0, 0], ["Zr", "1b", 0, 0, 0.5], ["Al", "2h", 0.5, 0.5, 0.2469]], "relaxed_in": "r²SCAN", "starting_structure": "a calculated one from the Alexandria database"}, "values": {"mean_charges_e": {"Hf": 0.63, "Zr": 0.77, "Al": -0.7}, "mean_basin_volumes_Å3": {"Hf": 18.0, "Zr": 17.5, "Al": 20.1}}, "ground_state": {"method": "r²SCAN", "program": "our DFT code", "energy_above_hull_meV_per_atom": 83, "magnetic_order": "none"}, "notes_on_the_results": {"notes": ["The remaining notes are on the crystal's structure and ground state.", "Another structure of this formula, one from Alexandria in space group Amm2, lies 50 meV per atom below the crystal."]}, "run_times": {"this_property": ["Our DFT code, r²SCAN single point with Bader charges (4 atoms, 2,890 k-points): 28 s on 4 vCPUs (Intel Xeon)."]}}